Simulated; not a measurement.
{"formula": "Ag2Mn3O8", "space_group": "C2/m", "property": "orbital make-up of the electronic states", "method": {"name": "r²SCAN+U (U = 1.7 eV on Mn), with Löwdin's projections of the states", "program": "our DFT code", "known_error": "In our tests on eleven compounds of Cr to Ni, VASP's U, which acts on other orbitals than our DFT code's, gave the d states 1 to 9 points more of the valence edge, in one made the lowest empty state another band's, and moved the d states' centre up by up to 0.4 eV and the anion's p down by up to 0.6 in the five where those were compared, while another choice of orbitals often changes a share by 10 to 60% of itself."}, "notes": ["Our DFT code projects the states on free atoms' orbitals, made orthogonal by Löwdin's method, and our own script averages over energy, so counts and shares are approximate.", "A shell's centre is the mean energy of the middle 80% of its filled states, over all its element's atoms, and its marks are the means around their 10% and 90% points. Its count includes its share of the bonds, so a formally empty shell has one too.", "What a shell has below the lowest energy that is counted, as in the 2s bands of N, O and F, is left out, so its count can be short.", "Energies are from the Fermi level, and states are counted down to −12 eV. A shell may have gaps between its marks, so its centre is a mean and needn't be a level. Weight in a distant band can pull a mark far out, and the centre too.", "The U lowers the filled states of the shell that it acts on and raises the empty ones, so these figures depend on its size.", "Densities of states are of both spins, and are converged to about 5%, except beside narrow peaks and in dips. Those at the Fermi level are averaged over about 0.1 eV, so beside a steep edge they take in its tail.", "The rest of the states lies in shells that aren't named, such as most elements' outer s, or in no orbital, as between the atoms. Most metals' empty p shells aren't projected on, so their neighbours' counts and shares take in part of that weight.", "The remaining notes are on the crystal's structure and ground state.", "r²SCAN+U can choose the wrong magnetic order, or give one to a crystal that really has none."], "caution": "The crystal's structure or ground state is in some doubt; see the notes after the results.", "structure": {"cell": {"a": 10.881, "b": 5.775, "c": 4.945, "beta": 109.57}, "sites": [["Ag", "4i", 0.2809, 0, 0.8227], ["Mn", "2a", 0, 0, 0], ["Mn", "4h", 0, 0.258, 0.5], ["O", "4i", 0.0959, 0, 0.4029], ["O", "4i", 0.3973, 0, 0.5467], ["O", "8j", 0.103, 0.2218, 0.8901]], "relaxed_in": "r²SCAN+U (U = 1.7 eV on Mn)", "starting_structure": "a calculated one from the Alexandria database"}, "values": {"filled_shells": {"Ag 4d": {"electrons_per_atom": 9.5, "centre_eV": -2.64, "lower_mark_eV": -5.0, "upper_mark_eV": -1.0}, "Mn 3d": {"electrons_per_atom": 4.8, "centre_eV": -4.51, "lower_mark_eV": -6.6, "upper_mark_eV": -1.8}, "O 2p": {"electrons_per_atom": 4.9, "centre_eV": -3.7, "lower_mark_eV": -6.1, "upper_mark_eV": -1.1}}, "states_at_the_fermi_level_per_eV_per_atom": 0.21, "mean_states_per_eV_per_atom_in_ranges_from_the_fermi_level": {"−1.5 to 0 eV": 0.62, "−0.3 to 0 eV": 0.17, "0 to 0.3 eV": 0.29, "0 to 1.5 eV": 0.1}, "shares_at_the_fermi_level_percent": {"O 2p": 53, "Ag 4d": 36, "Mn 3d": 8, "the rest": 3}, "states_at_the_fermi_level_per_eV_per_atom_of_its_element": {"Ag 4d": 0.48, "Mn 3d": 0.073, "O 2p": 0.18}}, "ground_state": {"method": "r²SCAN+U", "program": "our DFT code", "energy_above_hull_meV_per_atom": 36, "magnetic_order": "ferrimagnetic"}, "notes_on_the_results": {"notes": ["Within 1.5 eV of the Fermi level the density of states, per eV and atom and averaged over about 0.1 eV, is highest (1.13) at −1.30 eV. Unaveraged, it is under 0.002, as in a gap or a very light band, from about +0.62 to +1.52 eV.", "The remaining notes are on the crystal's structure and ground state.", "The electrons with a U may settle in several states, and this is the lowest that a search found in this cell.", "The crystal comes out as a metal with its U, which suits insulators: a U favours moments, and an order of charges or orbitals that would open a gap can be missed."]}, "run_times": {"this_property": ["Our DFT code, r²SCAN+U single point with density of states (13 atoms, 392 k-points, 2,366-point k-mesh for the density of states, spin-polarised): 77 s on 16 vCPUs (AMD EPYC)."]}}